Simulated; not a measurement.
{"formula": "Ba5PdAu", "space_group": "C2/c", "property": "magnetic ground state among collinear orders", "method": {"name": "r²SCAN", "program": "dft", "known_error": "On metals with no moment on V to Ni or in an f shell in our tests, it told rightly whether a magnet has a net moment or is an antiferromagnet in 4 of 7, gave moments to 7 of 18 that have no magnetic order, and made weak magnets' moments several times too large. Its competing phases and elements may have used any of our builds. Put on one zero, their energies agreed within 0.13 meV per atom in nine of ten, but about one magnetic run in fifty ended in another state."}, "notes": ["The moments are spins alone, and a site's is that within a sphere whose radius is about 0.4 of its atom's shortest bond.", "A label such as Ba2 counts that element's sites, in the structure's order.", "The values with spin–orbit coupling rest on a further run, with no atom moved and the spins started along c. All the others leave it out."], "caution": "Some of these results are doubtful; see the notes after them.", "values": {"magnetic_order": "ferromagnetic", "kind_of_order_is_decided_in_this_method": false, "net_moment_μB_per_formula_unit": 0.72, "magnetisation_T": 0.024, "site_moments_μB": {"Ba2": 0.04}, "spin_polarisation_at_fermi_level_percent": -1, "with_spin_orbit": {"net_spin_moment_μB_per_formula_unit": 0.63}, "without_it_on_the_same_k_points": {"net_spin_moment_μB_per_formula_unit": 0.66}, "list_of_orders": [{"order": "parallel spins", "energy_meV_per_magnetic_atom": 0}, {"order": "no moments", "energy_meV_per_magnetic_atom": 14.4}]}, "structure": {"cell": {"a": 12.245, "b": 10.265, "c": 12.046, "beta": 110.53}, "sites": [["Ba", "4e", 0, 0.739, 0.25], ["Ba", "8f", 0.1043, 0.315, 0.149], ["Ba", "8f", 0.188, 0.0388, 0.5084], ["Pd", "4c", 0.25, 0.25, 0], ["Au", "4e", 0, 0.0591, 0.25]], "relaxed_in": "r²SCAN", "starting_structure": "a calculated one from the Alexandria database"}, "ground_state": {"method": "r²SCAN", "program": "dft", "energy_above_hull_meV_per_atom": 81}, "notes_on_the_results": {"notes": ["By their coarse meshes of k-points, the list's energies can be several meV off.", "The polarisation is averaged over about 0.1 eV, and is negative since it favours the minority spin.", "The magnetic order is undecided, since a rougher run with opposed spins, which are slight within the atomic spheres, ended near or below parallel spins and wasn't followed up. The values are for the lowest of the other states. DFT often gives a metal weak moments that the real one lacks, so this one's may not be real.", "No state is clearly lower than this one, of those found from eight collinear starts. The list's distances and energies, per magnetic atom, are from rougher runs with fewer k-points, on the structure relaxed from parallel spins. With the two compared states relaxed and with the full k-points, the best other state lies 12.7 meV per magnetic atom higher. Most of the moment lies outside the spheres of the atoms that count as magnetic, so these energies aren't couplings between those atoms' spins. One rougher run, whose opposed spins are slight within the atomic spheres, ended 0.6 meV per magnetic atom above parallel spins, and isn't counted among the other states. So parallel spins may lead by less or not at all. The atoms that count as magnetic here are 4/5 of the Ba."]}}